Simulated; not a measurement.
{"formula": "TlY(SO4)2", "space_group": "C2/m", "property": "refractive index and optical absorption", "method": {"name": "r²SCAN by independent particles, moved to HSE06's gap, without excitons, local fields, phonons or spin–orbit coupling", "program": "dft", "known_error": "In our tests on 54 crystals with direct gaps over 1.2 eV, it missed the refractive index measured below the gap by 3% on average, while Abbe numbers were about a quarter too high, and absorption near the edge was often only half the measured."}, "notes": ["If p, d or f levels of Tl form a band edge, spin–orbit coupling mixes them, which can shrink the spread between polarisations.", "The onsets share the error of HSE06's gap. In our tests on 56 compounds of Tl, Pb or Bi, HSE06 without spin–orbit coupling missed the measured gap by 0.5 eV on average, and was usually too wide.", "Coordinates of k are in the reciprocal axes of the conventional cell.", "The remaining notes are on the crystal's structure and ground state.", "The gap in r²SCAN is typically 20 to 30% too narrow, by our tests.", "With spin–orbit coupling a gap in r²SCAN is usually too narrow, so it needn't be nearer the real one than the gap without."], "caution": "Some of these results are doubtful; see the notes after them.", "values": {"refractive_index_at_long_wavelengths": 1.63, "electronic_permittivity": 2.66, "refractive_index_at_589_nm": 1.65, "refractive_index_at_589_nm_by_polarisation": {"at 7° from a": 1.64, "along b": 1.64, "nearly perpendicular to the ab plane": 1.66}, "birefringence_at_long_wavelengths": 0.024, "birefringence_at_589_nm": 0.025, "abbe_number": 53, "onset_of_direct_absorption_at_1_per_μm_eV": 6.97, "onset_above_band_gap_eV": 0.19, "onset_of_direct_absorption_at_10_per_μm_eV": 7.13, "direct_absorption_at_589_nm_per_μm": 0, "efficiency_of_an_ideal_solar_cell_0.5_μm_thick_by_direct_absorption_percent": 0.0}, "structure": {"cell": {"a": 8.915, "b": 5.483, "c": 8.362, "beta": 93}, "sites": [["Tl", "2a", 0, 0, 0], ["Y", "2c", 0, 0, 0.5], ["S", "4i", 0.363, 0, 0.7185], ["O", "4i", 0.2352, 0, 0.5974], ["O", "4i", 0.3147, 0, 0.8811], ["O", "8j", 0.0438, 0.2804, 0.3114]], "relaxed_in": "r²SCAN", "starting_structure": "a calculated one from the Alexandria database"}, "ground_state": {"method": "r²SCAN", "program": "dft", "energy_above_hull_meV_per_atom": 20, "magnetic_order": "none"}, "notes_on_the_results": {"notes": ["Every transition is moved up by 0.98 eV, which makes the least direct gap 6.86 eV, as in HSE06. The band gap in HSE06 is 6.77 eV, and without phonons nothing is absorbed between the two.", "The transition across r²SCAN's least direct gap, at the zone-boundary point k = (0, 0, 0.5), is allowed: its Kane energy 2|p|²/m is 1.06 eV, as a mean over polarisations. That is summed over the 2 transitions within about 0.03 eV of the lowest.", "Some polarisation reaches 1 per μm at 6.88 eV, and at 7.05 eV all of them do, a spread of 0.17 eV. The first polarisation lies at 22° from c and the last along b, 90° apart.", "Up to 14 eV, the mean ε₂, smoothed by 0.1 eV, has peaks of 4.4 at 8.2 eV, 3.1 at 9.2 eV, 2.5 at 10.1 eV and 3.3 at 11.9 eV.", "Spin–orbit coupling, which is left out, narrows the least direct gap by 0.34 eV, and may move the onsets by as much.", "The remaining notes are on the crystal's structure and ground state.", "The crystal lies 20 meV per atom above another structure of this formula, one built by analogy with a form of TlBiS₂O₈, in space group C2/c."]}, "run_times": {"this_property": ["HSE06 single point with band energies (12 atoms, 30 k-points, bands at 8 k-points): 15 s on 16 vCPUs (Intel Xeon).", "r²SCAN single point with independent-particle optics (12 atoms, 96 k-points, 48-point k-mesh for the optics, 92 bands, k·p interpolation between the k-points): 57 s on 4 vCPUs (Intel Xeon).", "r²SCAN single point with independent-particle optics (12 atoms, 96 k-points, 1 k-point for the optics, 33 empty bands): 20 s on 4 vCPUs (Intel Xeon).", "Together these used 9.1 vCPU-minutes."]}}